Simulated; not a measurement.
{"formula": "K2FeP2O7", "space_group": "P-42_1m", "property": "altermagnetism and spin splitting", "method": {"name": "r²SCAN+U (U = 2.5 eV on Fe)", "program": "dft", "known_error": "Its classing of a given order agreed with a second analysis for all 137 antiferromagnets in our tests, and r²SCAN overstated the largest splitting by 40% in the one metal that we set against photoemission (Yang et al., arXiv:2405.12575)."}, "notes": ["These values belong to the calculated collinear order, which may well not be the real one, and another order would have others.", "The splittings leave out spin–orbit coupling, and are between each band and the same band of the other spin at its k-point. Bands are paired in order of energy, which understates a splitting where they cross.", "A mean splitting is over a k-mesh with points where symmetry allows no splitting, which in our tests made it typically 5% too low, and can hide most of a small one.", "The remaining notes are on the crystal's structure and ground state.", "In our tests on oxides, the gap in r²SCAN with a U missed measured ones by 0.5 eV on average, and was about as often too wide as too narrow.", "r²SCAN+U can choose the wrong magnetic order, or give one to a crystal that really has none."], "caution": "The crystal's structure or ground state is in some doubt; see the notes after the results.", "values": {"is_altermagnet": true, "largest_spin_moment_within_a_sphere_μB": 3.38, "wave_type": "g", "mean_splitting_in_the_top_1_eV_of_filled_states_eV": 0.0, "mean_splitting_in_the_bottom_1_eV_of_empty_states_eV": 0.0, "largest_splitting_in_those_filled_states_eV": 0.0, "is_clearly_below_other_sorts_of_order": false, "best_other_order_less_best_altermagnet_meV_per_magnetic_atom": 0.0}, "structure": {"cell": {"a": 8.118, "c": 5.511}, "sites": [["K", "4e", 0.1656, 0.6656, 0.4897], ["Fe", "2a", 0, 0, 0], ["P", "4e", 0.3665, 0.8665, 0.0389], ["O", "2c", 0, 0.5, 0.863], ["O", "4e", 0.3643, 0.8643, 0.7675], ["O", "8f", 0.0763, 0.2068, 0.8385]], "relaxed_in": "r²SCAN+U (U = 2.5 eV on Fe)", "starting_structure": "a measured one from the Crystallography Open Database"}, "ground_state": {"method": "r²SCAN+U", "program": "dft", "energy_above_hull_meV_per_atom": 0, "magnetic_order": "antiferromagnetic"}, "notes_on_the_results": {"notes": ["In the calculated order, spins are parallel out to 5.51 Å, and opposed in all of the Fe–Fe pairs at 5.74 Å and in all at 7.96 Å. The real crystal's pattern can be another.", "It is an altermagnet, of g-wave type. No translation or inversion takes one spin's atoms to the other's, but a twofold screw rotation does. So the two spins' bands are split, with a sign that changes across four surfaces through Γ. Of the orders that were searched, the best that isn't an altermagnet lies within 0.5 meV per Fe of it, which is too close to rank. That compares the best order of each sort on the structure and k-points of the search's rougher runs, and so leaves out what each gains by relaxing. An order that alternates from cell to cell is no altermagnet. For each of the 5 distinct ways to double the cell, the one that is most like this order was also run, with no atom moved from this order's own relaxed structure. The lowest of those, which alternates across the (001) planes, lies within 0.5 meV per Fe of it, which is too close to rank. The energy that is given for the best other order counts the lowest of the doubled cells too.", "The remaining notes are on the crystal's structure and ground state.", "Learned potentials relaxed some other structures of this formula and put them higher, and DFT didn't calculate them, so one may still be lower."]}, "run_times": {"this_property": ["r²SCAN+U single point, 6 runs (spin-polarised): from 17 s (24 atoms, 64 k-points) to 55 s (48 atoms, 32 k-points) on 16 vCPUs (AMD EPYC), summing to 3.5 min."]}}